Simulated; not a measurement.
{"formula": "Sr2Ag3AuSn4", "space_group": "P-4m2", "property": "electric field gradients and quadrupole couplings", "method": {"name": "r²SCAN", "program": "dft", "known_error": "These runs use's own PAW data, which differ from the ground state's."}, "notes": ["The gradients are for atoms at rest. Vzz is the tensor's principal value of largest size. A coupling is the size of eQVzz/h, for the isotope's tabulated quadrupole moment Q (Stone, IAEA, INDC(NDS)-0833, 2021). A site's number counts its element's sites in the structure's order.", "Spin–orbit coupling is left out, which can move the gradients at and beside Au and Sn. In our tests it moved some heavy elements' by next to nothing, and Bi's in Bi₂Se₃ by over half."], "caution": "Some of these results are doubtful; see the notes after them.", "structure": {"cell": {"a": 4.684, "c": 11.587}, "sites": [["Sr", "2g", 0, 0.5, 0.2391], ["Ag", "1a", 0, 0, 0], ["Ag", "2g", 0, 0.5, 0.6389], ["Au", "1b", 0.5, 0.5, 0], ["Sn", "1c", 0.5, 0.5, 0.5], ["Sn", "1d", 0, 0, 0.5], ["Sn", "2g", 0, 0.5, 0.872]], "relaxed_in": "r²SCAN", "starting_structure": "a calculated one from the Alexandria database"}, "values": {"sites": {"Sr": {"Vzz_1e21_V_per_m2": 1.56, "asymmetry": 0.08, "isotope": "87Sr", "quadrupole_coupling_size_MHz": 11.5, "highest_NQR_line_MHz": 1.92}, "Ag1": {"Vzz_1e21_V_per_m2": -1.59, "asymmetry": 0.0}, "Ag2": {"Vzz_1e21_V_per_m2": -2.25, "asymmetry": 0.15}, "Au": {"Vzz_1e21_V_per_m2": -2.83, "asymmetry": 0.0, "Vzz_axis": "along c", "isotope": "197Au", "quadrupole_coupling_size_MHz": 37.4, "highest_NQR_line_MHz": 18.7}, "Sn1": {"Vzz_1e21_V_per_m2": -13.7, "asymmetry": 0.0}, "Sn2": {"Vzz_1e21_V_per_m2": -13.9, "asymmetry": 0.0}, "Sn3": {"Vzz_1e21_V_per_m2": -2.26, "asymmetry": 0.27}}}, "ground_state": {"method": "r²SCAN", "program": "dft", "energy_above_hull_meV_per_atom": 24, "magnetic_order": "none"}, "notes_on_the_results": {"notes": ["By Löwdin's projections in the DFT code, Au's d orbitals hold 9.65 electrons, and dxy + dx²−y² − (dxz + dyz)/2 − dz² is +0.01, with z along the axis of Vzz. These counts move charge from anions to cations, so they compare only between sites with like neighbours, and to about 0.03 electron. A positive imbalance makes Vzz more positive, but uneven p orbitals, which aren't counted, often outweigh it.", "The gradient at Au is less sure than the known error says. Those of linear gold(I) were 11 to 38% too small, and those of square-planar gold(III) up to 1.9 mm/s off, most of all where the measured one is near zero.", "At Sr, Ag1, Ag2, Sn1, Sn2 and Sn3, a coarser mesh of k-points may change the gradient by up to a quarter, or by 0.04 × 10²¹ V/m² where it is small."]}, "run_times": {"this_property": ["r²SCAN single point with electric field gradients (10 atoms, 1,568 k-points): 1.8 min on 4 vCPUs (Intel Xeon).", "r²SCAN single point with electric field gradients on a coarser k-mesh as a check (10 atoms, 726 k-points): 40 s on 4 vCPUs (Intel Xeon).", "r²SCAN single point (10 atoms, 384 k-points): 53 s on 4 vCPUs (AMD EPYC).", "Together these used 13 vCPU-minutes."]}}